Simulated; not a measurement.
{"material": "amorphous Sn₇₀Zn₃₀ oxide", "nominal_atomic_percent": {"O": 62.96, "Sn": 25.93, "Zn": 11.11}, "how_its_cells_were_made": "The learned potential PET-MAD-S 1.6 cooled 6 melts of about 100 atoms (starting temperature 3200 to 3700 K) at 70 to 81 K/ps, with its pressure corrected to DFT's, to 45% of their starting temperature, and then to 300 K in a few ps. VASP, in r²SCAN+rVV10 without spin, then relaxed each glass's atoms and volume at 0 K. Springs kept the hot anions from pairing. So fast a quench leaves more disorder than a real glass has, and the composition may really crystallise or unmix.", "cell": "Number 1 of 6. One cell's values scatter about the glass's.", "atoms_in_the_cell": {"O": 63, "Sn": 26, "Zn": 11}, "structure": {"method": "A learned potential's quench, last relaxed in r²SCAN+rVV10 by our DFT code.", "cubic_cell_side_angstrom": 10.751, "positions_angstrom": {"O": [[9.32, 5.03, 9.33], [8.72, 7.97, 10.36], [2.05, 8.95, 0.69], [0.57, 4.77, 2.62], [2.74, 6.5, 2.38], [0.39, 2.19, 5.22], [2.42, 0.66, 1.6], [1.82, 2.08, 10.15], [5.58, 5.12, 0.6], [5.28, 3.13, 5.78], [7.85, 9.3, 1.98], [5.97, 0.54, 5.02], [5.27, 5.59, 3.32], [10.38, 2.34, 2.03], [3.63, 1.91, 3.94], [3.45, 10.7, 9.38], [6.75, 9.68, 7.4], [4.19, 7.75, 8.73], [0.83, 7.38, 9.48], [10.66, 7.24, 1.57], [2.6, 0.01, 5.79], [7.58, 3.43, 0.79], [7.93, 0.34, 10.57], [10.34, 6.77, 7.36], [0.14, 9.66, 6.09], [2.96, 3.39, 1.81], [2.59, 2.26, 7.07], [4.47, 8.79, 6.4], [4.51, 3.82, 8.72], [2.59, 4.38, 4.81], [3.31, 6.17, 10.57], [5.32, 5.89, 6.7], [0.08, 5.05, 5.3], [0.8, 10.55, 8.6], [6.06, 8.45, 4.01], [6.76, 6.45, 9.29], [7.8, 7.35, 6.76], [1.01, 7.81, 4.43], [8.46, 4.22, 3.58], [8.3, 9.85, 4.92], [9.26, 9.36, 8.27], [3.33, 6.89, 5.01], [8.21, 1.24, 2.91], [0.13, 3.68, 7.81], [4.7, 2.01, 0.04], [6.04, 9.03, 9.76], [2.1, 8.12, 7.11], [1.02, 4.97, 10.68], [10.59, 9.74, 2.84], [3.36, 9.16, 3.47], [10.52, 10.46, 0.25], [5.7, 3.05, 2.85], [9.74, 2.27, 10.08], [5.17, 8.02, 1.31], [9.15, 7.02, 4.28], [8.23, 2.09, 5.42], [8.01, 6.13, 1.68], [9.11, 1.33, 7.65], [4.87, 0.97, 7.62], [2.14, 5.28, 7.54], [8.07, 4.47, 6.79], [7.01, 3.08, 8.69], [5.61, 0.18, 2.08]], "Sn": [[2.65, 8.86, 5.31], [4.16, 1.3, 5.74], [0.47, 5.49, 8.77], [3.61, 2.04, 8.99], [5.15, 7.0, 10.36], [8.96, 3.27, 8.36], [3.57, 6.68, 7.13], [6.9, 10.25, 3.5], [0.35, 8.61, 7.88], [1.39, 3.71, 6.25], [7.65, 8.21, 8.62], [9.98, 8.84, 4.51], [1.12, 3.33, 1.08], [1.65, 6.99, 0.58], [9.54, 2.54, 4.02], [4.18, 1.65, 2.0], [9.57, 0.33, 9.29], [9.09, 5.98, 5.99], [9.59, 8.88, 1.18], [6.0, 4.18, 7.35], [1.8, 10.73, 10.52], [4.53, 7.5, 3.13], [6.82, 4.67, 2.26], [1.58, 5.9, 3.99], [8.63, 1.8, 1.01], [4.83, 9.71, 8.2]], "Zn": [[6.37, 8.27, 5.87], [1.81, 9.76, 2.51], [0.9, 0.71, 6.5], [8.3, 6.01, 10.58], [6.65, 2.38, 4.43], [7.82, 0.39, 6.41], [4.34, 3.98, 4.15], [6.4, 9.85, 0.67], [3.79, 4.98, 1.29], [5.96, 3.42, 10.33], [9.62, 5.76, 2.66]]}}, "density": {"method": "The volume that VASP's r²SCAN+rVV10 gave after the learned potential's quench.", "known_error": "It was 4% from the measured density (root mean square) in 45 oxide glasses and dense films.", "g_per_cm3": 6.43}, "thermal_conductivity": {"method": "Calculated by the harmonic theory of Allen and Feldman, in r²SCAN+rVV10 without spin, by our plane-wave PAW DFT code. That relaxed the cell's atoms again at its volume, to 0.003 eV/Å, and found its force constants by perturbation theory, at 500 eV and Γ. They were interpolated to 4×4×4 wavevectors, with the long-ranged forces of the Born charges. A mode's diffusivity sums its couplings to the others by the heat flux, and we gave that sum's delta function a Gaussian's standard deviation of 1 meV, which is four spacings of the lower half of the modes. The modes have Bose–Einstein statistics, and the structure is frozen at every temperature. Anharmonicity, the long free paths of sound waves, any electrons' heat and a film's interfaces are left out.", "known_error": "It usually reads low, and it failed its check on films. For about 55 bulk oxide glasses at room temperature, it gave a median 0.8 of the measured value, and 0.65 to 1.1 for eight in ten. About a quarter of those were measured as diffusivities, which we multiplied by our own heat capacities. For 19 oxide and nitride films the median was 0.8 too, but that range was 0.5 to 1.6, and it predicted the changes between one laboratory's films no better than assuming none. In–Zn and In–Ga–Zn oxides read 0.45 to 0.75, and no oxide of Hf or Zr could be checked. Other temperatures are nearly unchecked, and the cold values can be much lower still, as Si₃N₄'s was at 100 K.", "at_300_k_w_per_m_k": 0.808, "along_x_y_and_z_at_300_k_w_per_m_k": [0.827, 0.762, 0.836], "by_temperature_w_per_m_k": {"100 K": 0.444, "150 K": 0.589, "200 K": 0.689, "250 K": 0.759, "300 K": 0.808, "400 K": 0.869, "500 K": 0.902, "600 K": 0.922}}, "dielectric_response": {"method": "Perturbation theory in r²SCAN+rVV10 by our DFT code, on a shifted 2×2×2 mesh, with the ions' part from the harmonic modes at Γ. One soft mode can dominate that part in a cell.", "known_error": "These weren't themselves checked against measurements. In 356 oxide cells both constants were a median 2% above those of a method in VASP, whose static constant erred by about 25% against measured oxides. That one was 1.6 to 1.8 times too high for five of nine films with much La or Zr, and only 0.4 to 0.6 of the four highest measured constants, those of Nb₂O₅, SrTa₂O₆, LaLuO₃ and a bismuth borate.", "electronic_dielectric_constant": 4.3, "static_dielectric_constant": 13.7, "mean_born_charges_e": {"O": -2.07, "Sn": 4.09, "Zn": 2.21}}, "run_times": ["r²SCAN+rVV10 relaxation, perturbation theory with a field and Allen–Feldman sums in our DFT code (100 atoms): 725 s on 16 vCPUs (AMD EPYC)."]}